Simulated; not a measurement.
{"formula": "LiV3O8", "space_group": "P2_1/m", "property": "relaxed structure and ground state", "method": {"name": "PBE+U (U = 2.4 eV on V)", "program": "dft", "in_general": "The crystal is relaxed with density functional theory in a plane-wave PAW code, using PBE+U, with spin. That is PBE, a GGA functional, with Dudarev's U of 2.4 eV on V, 2.8 eV on Cr, 3.9 eV on Mn, 3.5 eV on Fe, 3.32 eV on Co, 6.2 eV on Ni, 4.38 eV on Mo and 6.2 eV on W. DFT starts from a learned potential's guess (PET-MAD or PET-OMat) where that lies near the starting structure, and from the starting structure too where the guess goes far. A few collinear magnetic orders are tried wherever a moment survives, and the relaxation keeps the starting symmetry unless such an order, or an order of the orbitals, lowers it. All this is at 0 K, for perfectly ordered crystals, without zero-point energy, spin–orbit coupling or long-range dispersion forces. Each U acts on the metal's d orbitals, made orthogonal to its neighbours' orbitals. The values are those that Wang et al. use (2021, Sci. Rep. 11, 15496), but we refitted V's, Cr's and Fe's to measured enthalpies, since theirs act on other orbitals and are too strong on these. With a U the d electrons can settle in several states. So where a magnetic ion's electrons have a choice of orbitals, or a magnet has little or no gap, the DFT code searches for the lowest state within the cell. Where its orbitals have less symmetry than the crystal, the atoms are free to follow.", "caveats": ["The reference energies of O₂, F₂, Cl₂ and each metal with a U, and most values of U, were fitted to measured formation enthalpies, which may have included this crystal's."]}, "structure": {"cell": {"a": 6.866, "b": 3.588, "c": 11.909, "beta": 104.9}, "sites": [["Li", "2e", 0.1803, 0.25, 0.1834], ["V", "2e", 0.6933, 0.25, 0.0374], ["V", "2e", 0.73, 0.25, 0.3089], ["V", "2e", 0.8754, 0.25, 0.5825], ["O", "2e", 0.0497, 0.25, 0.427], ["O", "2e", 0.1828, 0.25, 0.6748], ["O", "2e", 0.3947, 0.25, 0.9607], ["O", "2e", 0.5042, 0.25, 0.2263], ["O", "2e", 0.6776, 0.25, 0.4537], ["O", "2e", 0.7736, 0.25, 0.6905], ["O", "2e", 0.8186, 0.25, 0.9387], ["O", "2e", 0.8653, 0.25, 0.1725]], "relaxed_in": "PBE+U (U = 2.4 eV on V)", "starting_structure": "a calculated one from the Materials Project", "before_relaxation": {"space_group": "P2_1/m", "cell": {"a": 6.658, "b": 3.557, "c": 11.718, "beta": 104.44}, "sites": [["Li", "2e", 0.1839, 0.25, 0.1822], ["V", "2e", 0.6966, 0.25, 0.0385], ["V", "2e", 0.7292, 0.25, 0.307], ["V", "2e", 0.8699, 0.25, 0.5809], ["O", "2e", 0.0508, 0.25, 0.4286], ["O", "2e", 0.1827, 0.25, 0.6751], ["O", "2e", 0.3929, 0.25, 0.9582], ["O", "2e", 0.5001, 0.25, 0.2186], ["O", "2e", 0.6666, 0.25, 0.4515], ["O", "2e", 0.764, 0.25, 0.691], ["O", "2e", 0.8253, 0.25, 0.9375], ["O", "2e", 0.8752, 0.25, 0.1745]]}}, "values": {"volume_Å3_per_atom": 11.81, "density_g_per_cm3": 3.37, "formation_energy_eV_per_atom": -2.37, "band_gap_eV": 1.75, "least_direct_gap_eV": 2.1, "magnetic_order": "none"}, "notes_on_the_results": {"notes": ["Relaxed LiV₃O₈: space group P2_1/m, 24 atoms in the primitive cell, 11.81 Å³ per atom, 3.37 g/cm³", "Neighbours: Li has 6 O (1 at 2.13, 1 at 2.15 and 4 at 2.31 Å) [LiO₆ octahedron, angles 78 to 102°]. V1 has 5 O at 1.62 to 2.02 Å [distorted VO₅ square pyramid]. V2 has 6 O (1 at 1.61 and 5 at 1.85 to 2.28 Å) [VO₆ octahedron, uneven bonds, angles 73 to 107°]. V3 has 6 O (4 at 1.61 to 1.88, 1 at 2.11 and 1 at 2.45 Å) [VO₆ octahedron, uneven bonds, angles 76 to 107°]. O1 has 4 V (2 at 1.88, 1 at 2.28 and 1 at 2.45 Å, the nearest two 146° apart). O2 has 3 V (2 at 1.89 and 1 at 2.11 Å, the nearest two 144° apart). O3 has 3 V (2 at 1.90 and 1 at 2.02 Å). O4 has 1 V at 1.61 Å and 1 Li at 2.15 Å. O5 has 2 V at 1.77 and 1.85 Å (121° apart). O6 and O7 have 1 V at 1.61 to 1.62 Å and 2 Li at 2.31 Å. O8 has 2 V at 1.73 and 2.07 Å and 1 Li at 2.13 Å. The shortest V–V distance is 3.14 Å, Li–V 3.35 Å and Li–Li 3.59 Å.", "Formation energy: −2.370 eV per atom, from bcc Li (space group Im-3m), V's fitted energy and O₂'s fitted energy.", "Magnetism: no moments survive from a start with parallel spins.", "Occupations of the d shells' natural orbitals, out of 1 for each spin, with U = 2.4 eV on V: V1, 0.38, 0.36, 0.32, 0.30, 0.26 in both spins; V2, 0.38, 0.35, 0.32, 0.31, 0.23 in both spins; V3, 0.39, 0.36, 0.31 × 2, 0.24 in both spins.", "Band gap (PBE+U): 1.75 eV, indirect, from a point near k = (0.5, 0.45, −0.5) to the zone-boundary point k = (0.5, 0, 0). The least direct gap is 2.10 eV, at the zone-boundary point k = (0.5, 0, 0). Here k is in the reciprocal axes of the conventional cell."]}, "run_times": {"this_calculation": ["The learned potential PET-OMat, first guess at the structure, which DFT may not use (24 atoms): 15 s on 4 vCPUs (AMD EPYC).", "PBE+U single point (24 atoms, 40 k-points, spin-polarised): 50 s on 4 vCPUs (AMD EPYC).", "PBE+U single point (24 atoms, 144 k-points): 6 s on 16 vCPUs (AMD EPYC).", "PBE+U relaxation (24 atoms, 40 k-points, 9 steps): 10 s on 16 vCPUs (AMD EPYC).", "PBE+U single point with band energies, 2 runs (24 atoms, 144 k-points): 7 s (bands at 25 k-points) and 17 s (bands at 93 k-points) on 16 vCPUs.", "Together these used 15 vCPU-minutes."]}}